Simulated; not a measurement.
{"formula": "Nd2O2Se", "space_group": "P-3m1", "property": "lattice thermal conductivity", "of": {"temperature_K": 600}, "method": {"name": "the phonons' Boltzmann equation with three-phonon, four-phonon and isotope scattering, and wave-like tunnelling between branches, on forces from r²SCAN", "program": "Our DFT code, phono3py 4.13 and FourPhonon 1.3, with our own scripts for the force constants", "known_error": "In our test of r²SCAN near 300 K on 44 crystals that are bonded in three dimensions, it lay typically 13% above single crystals' measured values and 50% above polycrystals', and one in ten was off by a factor of 2."}, "notes": ["The conductivity is a mean over directions, for the perfect lattice as it is at 0 K, whether or not that survives to this temperature.", "The force constants were fitted to the forces in 114 randomly displaced supercells, with Born charges found by perturbation theory in our DFT code with r²SCAN.", "The strongest bonds set the cubic forces' share, which says little of a loosely held atom.", "The carriers' medians are weighted by the heat that each mode carries, and that of the free path needn't be the product of the other two. These medians follow whichever modes still carry the heat, so more scattering can raise them.", "Branches are counted from the lowest at each wavevector.", "The phonons' mesh has 2,601 wavevectors, and a listed mode's share of the heat is that of all its equivalent wavevectors together. The modes nearest Γ also stand for the longer waves that the mesh misses, so their shares, and those of the lowest frequencies, depend on the mesh.", "Tunnelling between branches is in the conductivity, and is left out of the shares of the heat and of the medians.", "The grains' walls are taken to scatter every phonon. The values by axis within one grain have the bulk crystal's tunnelling.", "The 4f levels of Nd, which scatter phonons and hold heat in a real crystal, are left out.", "Wavevectors q are in the reciprocal axes of the conventional cell.", "Our tests of these vibrations against measurement had no crystal with a partly filled 4f shell in the core.", "The remaining notes are on the crystal's structure and ground state.", "Nd is calculated as trivalent, with its 4f electrons held in the core, so their moment and levels are left out. Its PAW file is pslibrary's, regenerated with an added f projector that was set by agreement with VASP.", "The gap in r²SCAN is usually too narrow, but the 4f levels that are left out, above all Pr's and Tb's, can really lie inside a wide gap, and make the real one narrower still."], "caution": "The crystal's structure or ground state is in some doubt; see the notes after the results.", "structure": {"cell": {"a": 4.005, "c": 7.042}, "sites": [["Nd", "2d", "1/3", "2/3", 0.2885], ["O", "2d", "1/3", "2/3", 0.6255], ["Se", "1a", 0, 0, 0]], "relaxed_in": "r²SCAN", "starting_structure": "a measured one from the Crystallography Open Database"}, "values": {"conductivity_W_per_m_K": 6.2, "conductivity_by_axis_W_per_m_K": {"a": 6.9, "b": 6.9, "c": 4.7}, "isotopically_pure_conductivity_W_per_m_K": 6.3, "conductivity_in_100_nm_grains_W_per_m_K": 4.6, "conductivity_by_axis_within_one_100_nm_grain_W_per_m_K": {"a": 5.2, "b": 5.2, "c": 3.4}, "frequency_below_which_heat_is_carried_in_100_nm_grains_cm-1": {"50%": 85, "90%": 138}, "percent_of_heat_by_the_lowest_three_branches_in_100_nm_grains": 77, "lattice_thermal_diffusivity_mm2_per_s": 3.0, "isochoric_heat_capacity_MJ_per_m3_K": 2.05, "heat_carriers": {"median_free_path_nm": 22, "median_speed_km_per_s": 2.4, "median_lifetime_ps": 8.9, "percent_of_heat_capacity_that_carries_half_the_heat": 3.0}, "frequency_below_which_heat_is_carried_cm-1": {"50%": 77, "90%": 129}, "percent_of_heat_by_frequency_cm-1": {"0 to 20": 2, "20 to 40": 18, "40 to 60": 15, "60 to 80": 18, "80 to 100": 20, "100 to 120": 13, "120 to 140": 7, "140 to 160": 3, "over 160": 4}, "percent_of_heat_by_branch": {"1": 31, "2": 26, "3": 25, "4": 7, "5": 4, "6": 1, "7 to 15": 5}, "modes_that_carry_the_most_heat": [{"branch": 3, "at": "q = (1/17, 0, 0)", "equivalent_wavevectors": 6, "frequency_cm-1": 29, "speed_km_per_s": 5.1, "lifetime_ps": 44, "percent_of_heat": 3.4}, {"branch": 2, "at": "q = (0, 1/17, 1/9)", "equivalent_wavevectors": 6, "frequency_cm-1": 22, "speed_km_per_s": 2.9, "lifetime_ps": 80, "percent_of_heat": 1.7}, {"branch": 1, "at": "q = (1/17, 0, 0)", "equivalent_wavevectors": 6, "frequency_cm-1": 15, "speed_km_per_s": 2.7, "lifetime_ps": 75, "percent_of_heat": 1.6}, {"branch": 1, "at": "q = (0, 1/17, 1/9)", "equivalent_wavevectors": 6, "frequency_cm-1": 22, "speed_km_per_s": 2.8, "lifetime_ps": 76, "percent_of_heat": 1.5}, {"branch": 3, "at": "q = (1/17, 0, 1/9)", "equivalent_wavevectors": 6, "frequency_cm-1": 40, "speed_km_per_s": 5.0, "lifetime_ps": 22, "percent_of_heat": 1.5}, {"branch": 2, "at": "q = (1/17, 0, 1/9)", "equivalent_wavevectors": 6, "frequency_cm-1": 23, "speed_km_per_s": 2.9, "lifetime_ps": 56, "percent_of_heat": 1.2}, {"branch": 1, "at": "q = (0, 2/17, 1/9)", "equivalent_wavevectors": 6, "frequency_cm-1": 33, "speed_km_per_s": 2.4, "lifetime_ps": 100, "percent_of_heat": 1.2}, {"branch": 3, "at": "q = (1/17, 1/17, 1/9)", "equivalent_wavevectors": 12, "frequency_cm-1": 57, "speed_km_per_s": 4.8, "lifetime_ps": 12, "percent_of_heat": 1.2}], "heat_capacity_weighted_anharmonic_linewidth_percent_of_frequency": 3.0, "cubic_forces_at_classical_thermal_displacements_percent_of_harmonic": 21, "four_phonon_percent_of_heat_carrying_phonons_scattering": 10, "tunnelling_percent_of_conductivity": 3}, "ground_state": {"method": "r²SCAN", "program": "our DFT code", "energy_above_hull_meV_per_atom": 0, "magnetic_order_without_4f_moments": "none"}, "notes_on_the_results": {"notes": ["The conductivity would be 14% higher without four-phonon scattering, and 2% lower in the relaxation-time approximation.", "Our own correction for the longest sound waves, which phono3py's mesh samples poorly, gives 6% of the conductivity.", "Tunnelling isn't calculated again for the mean values without four-phonon scattering, with one isotope of each element and in grains, but is held at 0.17 W/(m K).", "By the fitted force constants, the lowest optical mode at Γ is 106 cm⁻¹, moving the atoms mostly perpendicular to c, with 98% of its kinetic energy on Nd; and the lowest mode of the waves that double the cell, at A, is 62 cm⁻¹, moving the atoms mostly perpendicular to c, with 92% of its kinetic energy on Nd.", "A separate calculation of its harmonic spectrum, by frozen waves, found no imaginary mode at its own wavevectors.", "The remaining notes are on the crystal's structure and ground state.", "Learned potentials relaxed some other structures of this formula and put them higher, and DFT didn't calculate them, so one may still be lower."]}, "run_times": {"this_property": ["Drawing of randomly displaced supercells: 1 s on 4 vCPUs (AMD EPYC).", "Our DFT code, r²SCAN single point, 116 runs: from 8 s (20 atoms, 6 k-points) to 33 s (30 atoms, 12 k-points) on 4 vCPUs (AMD EPYC), summing to 31 min.", "Our DFT code, r²SCAN single point, 2 runs (30 atoms, 18 k-points): 14 s each on 16 vCPUs (AMD EPYC).", "Our DFT code, r²SCAN DFPT permittivity and Born charges with their ground state (5 atoms, 144 k-points, 144-point k-mesh for the field's response in a reduced basis, 600-point k-mesh for the sum of the electric susceptibility): 87 s on 4 vCPUs (AMD EPYC).", "phono3py and FourPhonon, phonon Boltzmann transport with three-phonon scattering and randomly sampled four-phonon processes, after a fit of force constants to given forces (5 atoms, 2,601 three-phonon q-points): 2.5 min on 16 vCPUs (Intel Xeon).", "Together these used 3.0 vCPU-hours."]}}